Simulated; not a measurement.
{"film": "amorphous GeSe", "gas": "CH₃OH", "bond": "Ge–Ge", "reaction": "Ge–Ge + CH₃OH → Ge–OCH₃ + H–Ge", "method": "Plane-wave PAW DFT in VASP 6.6.1, at Γ, in fixed periodic cells with one molecule and no spin. The learned potential PET-MAD, with D3(BJ), proposed paths from each bond's roomiest sides, chose the bonds that DFT repeats, and chose the optimiser's steps. r²SCAN+rVV10 converged every minimum and saddle on its own forces at 400 eV, and relaxed down both sides of each saddle. Vibrations, and the energies that an outcome or a doubt quotes, are also at those settings. The other energies are single points at those structures, at 600 eV and with harder PAW datasets for most non-metals, in r²SCAN+rVV10, r²SCAN, rev-vdW-DF2 and PBE0-D3(BJ), of which the last three may prefer other structures. The top and the products were also tried as a triplet and with opposed spins, in r²SCAN+rVV10.", "cells": "The film is modelled by 6 periodic cells, with no surface, which were chosen from 10 for a low energy and a wide gap. First a learned NEP potential quenched them from the melt at a median of about 0.5 K/ps under 0.3 GPa, and the learned PET-MAD-S 1.6 annealed those. r²SCAN, in an earlier build of our DFT code, then aged each by keeping whichever of over 100 local disturbances lowered it, and r²SCAN+rVV10 relaxed it to zero stress. This record uses 3 of them, with their atoms relaxed again in VASP.", "atoms_in_a_cell": {"Ge": 52, "Se": 52}, "check_against_measurements": "These reactions missed our check against the literature, which is thin, and covers only H₂O and H₂ at Si–O, Ge–O, Si–Si and Si–N. With zero-point energies, r²SCAN+rVV10's lowest energies of reaction were 0.5 to 1.6 eV under four measured enthalpies, in silica, a sodium silicate and amorphous silicon, with one sign right. That mean error of 1.1 eV, or 530% of their size, misses both our first mark of 35% and the looser 0.3 eV that replaced it. Looking afterwards, we found each measured value between our lowest and typical ones, so these quickly made cells' most strained bonds are probably weaker than those that such measurements see. Only two of three measured orders were right, as H₂ came out harder to free from silicon than from its nitride. Two barriers met their mark of 25% on average, which says little: H₂'s release from silicon was 36% too high, and SiO₂'s typical barrier for H₂O matched a value that a model only extrapolates from the growth of cracks.", "known_errors": "In 14 such reactions of small molecules, all four functionals put the top too low against CCSD(T), by 0.16 to 0.23 eV on average (12 to 18%). So their agreement doesn't bound the error, and a rate may be 10³ to 10⁴ times too high at 25 °C, though tunnelling would raise the true one. Their energies of reaction were 0.03 to 0.05 eV off (4 to 8%). At 26 bonds in films, none of them a sulphide or selenide, our second DFT code agreed in r²SCAN+rVV10 to about 0.01 eV (1 to 2%). So did a 2×2×2 mesh, but for In₂O₃ and silicon's Si–Si, where it was 0.05 to 0.08 eV higher (3 to 13%). The search can miss the molecule's lowest pose near a bond, which leaves a barrier too low. The rest is by the learned potential. In a cell twice as wide, tops moved by 0.05 eV on average (3%) and products by 0.08 eV (13%), mostly down. The choice of random bonds leaves a typical value unsure by about 0.2 eV (11% of a top, and 27% of an energy of reaction), and a lowest value depends on these cells' few most strained bonds. In eight cases of silicon's compounds with no metal, a search with twice the effort moved no lowest or median top or energy of reaction by over 0.07 eV (7% of their mean size).", "definitions": "The molecule H–Y splits across one of the film's bonds M–X, to give M–Y and X–H. Here M is Ge, X is Ge, and Y is the molecule's O. Energies over the free gas include the strain of making room in a cell of fixed volume, which a surface would spare, and which can outweigh the bonds' own energies in a dense film or for a large molecule. The molecule reacts alone, inside the film. A second molecule, a surface, a charge or a radical can lower the barrier greatly. Other reactions, as where H goes to an atom that isn't bonded to M, weren't searched, and may be easier or end lower. These products too may lie lower once they have moved further apart. The top is the path's highest saddle, and the barrier counts from the lowest minimum found before it, which is usually the intact molecule near the bond or bound to M. Its way through the film to that minimum isn't included, and may be the slower step. The potential also proposed other forms of the molecule and of the products near the path's two ends, and the ways between those and the path weren't followed. The energy of reaction is that of the products' lowest form found. Where the film relaxed lower once the gas was taken away, energies count from that. Rates are for one bond, by harmonic transition-state theory, with no tunnelling or back reaction. Only the molecule, M, X and X's own H vibrate, none more softly than 60 cm⁻¹. A prefactor goes with the barrier as given, and so holds the zero-point term. The rate at 1 bar is the rate once there times the chance that a molecule is there, in equilibrium with an ideal gas, and free energies have each gas at 1 bar. The film needn't last at these temperatures.", "search": "The cells have 204 such bonds, counting each from both ends. The potential searched 24 at random, and 24 more whose tops or products were their cell's lowest in a quicker look at the rest. At the random ones it found other bonds reacting too or instead at 9, products that didn't last at 7, a saddle at 6 and no path at 2. Those counts aren't DFT's.", "summary_eV": {"the lowest top over the free gas": {"r²SCAN+rVV10": 1.21, "r²SCAN": 1.62, "rev-vdW-DF2": 1.27, "PBE0-D3(BJ)": 1.17, "note": "The path's stretches weren't all joined by saddles' own descents, so it may have a further hump."}, "the barrier at the bond with the lowest top": {"r²SCAN+rVV10": 0.64, "r²SCAN": 0.63, "rev-vdW-DF2": 0.67, "PBE0-D3(BJ)": 0.58, "note": "The path's stretches weren't all joined by saddles' own descents, so it may have a further hump."}, "the lowest energy of reaction": {"r²SCAN+rVV10": 0.59, "r²SCAN": 0.99, "rev-vdW-DF2": 0.68, "PBE0-D3(BJ)": 0.63}, "a typical top over the free gas": {"r²SCAN+rVV10": 2.0, "r²SCAN": 2.41, "rev-vdW-DF2": 2.05, "PBE0-D3(BJ)": 2.18, "note": "It's over 3 bonds. The potential found a path of this reaction's own at only 6 of 24 random bonds. M and X stay bonded at 1 of them. A doubt at one of them: With the gas taken from the path's start, the film relaxes to a form 0.48 eV over its first, so energies over the bare film may be too high by as much, and the barrier off by as much."}, "a typical barrier": {"r²SCAN+rVV10": 2.02, "r²SCAN": 2.02, "rev-vdW-DF2": 2.0, "PBE0-D3(BJ)": 2.12, "note": "It's over 3 bonds. The potential found a path of this reaction's own at only 6 of 24 random bonds. M and X stay bonded at 1 of them. A doubt at one of them: With the gas taken from the path's start, the film relaxes to a form 0.48 eV over its first, so energies over the bare film may be too high by as much, and the barrier off by as much."}, "a typical energy of reaction": {"r²SCAN+rVV10": 1.13, "r²SCAN": 1.53, "rev-vdW-DF2": 1.28, "PBE0-D3(BJ)": 1.24, "note": "It's over 3 bonds. The potential found a path of this reaction's own at only 6 of 24 random bonds. M and X stay bonded at 1 of them. A doubt at one of them: With the gas taken from the path's start, the film relaxes to a form 0.48 eV over its first, so energies over the bare film may be too high by as much, and the barrier off by as much."}}, "methods_agree_on": {"the sign of the lowest energy of reaction": true, "the sign of a typical energy of reaction": true, "the order of the bonds' tops": false, "the order of their energies of reaction": false}, "bonds": [{"cell": 1, "atoms_M_and_X": [40, 49], "chosen_for": "being typical", "outcome": "The path has one saddle.", "over_the_free_gas_and_the_bare_film_eV": {"before the top": {"r²SCAN+rVV10": 0.55, "r²SCAN": 0.96, "rev-vdW-DF2": 0.63, "PBE0-D3(BJ)": 0.76}, "top": {"r²SCAN+rVV10": 1.88, "r²SCAN": 2.27, "rev-vdW-DF2": 1.96, "PBE0-D3(BJ)": 2.09}, "products": {"r²SCAN+rVV10": 1.05, "r²SCAN": 1.44, "rev-vdW-DF2": 1.22, "PBE0-D3(BJ)": 1.25}}, "barrier_eV": {"r²SCAN+rVV10": 1.33, "r²SCAN": 1.31, "rev-vdW-DF2": 1.33, "PBE0-D3(BJ)": 1.33}, "r²SCAN+rVV10": {"zero-point_energies_to_add_eV": {"before the top": 0.07, "top": -0.08, "products": -0.04}, "top's_imaginary_wavenumber_with_the_rest_of_the_film_held_per_cm": 822, "bare_film": {"M's_neighbours_Å": "Se 2.53, Se 2.59, Ge 2.72", "X's_neighbours_Å": "Se 2.41, Se 2.48, Ge 2.53, Ge 2.72", "angles_at_X_from_M_degrees": [114, 115, 127], "distances_Å": {"M–X": 2.72}, "Bader_charges": {"M": 0.58, "X": 0.46}, "gap_at_Γ_eV": {"r²SCAN+rVV10": 1.0, "PBE0-D3(BJ)": 1.99}}, "before the top": {"distances_Å": {"M–X": 2.63, "M–Y": 2.1, "Y–H": 1.0, "X–H": 4.35}, "Bader_charges": {"M": 0.77, "X": 0.45, "Y": -1.2, "H": 0.6}, "Y's_neighbours_Å": "H 1.00, C 1.43, Ge 2.10", "gap_at_Γ_eV": {"r²SCAN+rVV10": 1.09, "PBE0-D3(BJ)": 2.07}}, "top": {"distances_Å": {"M–X": 3.21, "M–Y": 2.0, "Y–H": 1.32, "X–H": 1.72}, "Bader_charges": {"M": 0.9, "X": 0.54, "Y": -1.15, "H": 0.17}, "gap_at_Γ_eV": {"r²SCAN+rVV10": 1.06, "PBE0-D3(BJ)": 2.08}}, "products": {"distances_Å": {"M–X": 3.46, "M–Y": 1.83, "Y–H": 2.54, "X–H": 1.55}, "Bader_charges": {"M": 0.98, "X": 0.8, "Y": -1.19, "H": -0.32}, "Y's_neighbours_Å": "C 1.40, Ge 1.83", "gap_at_Γ_eV": {"r²SCAN+rVV10": 1.17, "PBE0-D3(BJ)": 2.16}}, "atoms_about_M_at_the_top_Å": "Ge(M) 0.00 0.00 0.00; O(Y) -1.24 0.58 1.45; H(H) -1.39 -0.73 1.46; Se 0.11 2.10 -1.31; Se 1.91 -0.38 1.70; Ge 2.15 -1.98 -0.30; C -1.01 0.76 2.83; H 0.06 0.72 3.07; Ge(X) -1.38 -2.45 1.54; Se -3.28 -0.10 -0.64; H -1.54 -0.04 3.37; H -1.39 1.73 3.15; Se -1.59 -3.53 -0.57; Se 0.46 -3.70 2.46; Ge -3.46 -2.89 2.79", "rates": {"25 °C": {"log10_prefactor_per_s": 14.8, "log10_rate_once_there_per_s": -7.7, "log10_rate_at_1_bar_per_s": -27.5, "its_range_over_the_methods": [-34.1, -27.5], "free_energy_of_reaction_eV": 1.58}, "400 °C": {"log10_prefactor_per_s": 13.5, "log10_rate_once_there_per_s": 3.6, "log10_rate_at_1_bar_per_s": -10.5, "its_range_over_the_methods": [-13.5, -10.5], "free_energy_of_reaction_eV": 2.3}, "900 °C": {"log10_prefactor_per_s": 13.2, "log10_rate_once_there_per_s": 7.5, "log10_rate_at_1_bar_per_s": -4.5, "its_range_over_the_methods": [-6.2, -4.5], "free_energy_of_reaction_eV": 3.21}}}, "doubts": ["Some of these results are doubtful; see the notes after them."], "notes_on_the_results": {"doubts": ["With the gas taken from the path's start, the film relaxes to a form 0.48 eV over its first, so energies over the bare film may be too high by as much, and the barrier off by as much."]}}, {"cell": 2, "atoms_M_and_X": [22, 26], "chosen_for": "a low top", "outcome": "The path has 2 saddles.", "over_the_free_gas_and_the_bare_film_eV": {"before the top": {"r²SCAN+rVV10": 0.57, "r²SCAN": 0.99, "rev-vdW-DF2": 0.6, "PBE0-D3(BJ)": 0.59}, "top": {"r²SCAN+rVV10": 1.21, "r²SCAN": 1.62, "rev-vdW-DF2": 1.27, "PBE0-D3(BJ)": 1.17}, "products": {"r²SCAN+rVV10": 0.86, "r²SCAN": 1.27, "rev-vdW-DF2": 0.89, "PBE0-D3(BJ)": 0.87}}, "barrier_eV": {"r²SCAN+rVV10": 0.64, "r²SCAN": 0.63, "rev-vdW-DF2": 0.67, "PBE0-D3(BJ)": 0.58}, "r²SCAN+rVV10": {"zero-point_energies_to_add_eV": {"before the top": 0.06, "top": -0.09, "products": -0.03}, "top's_imaginary_wavenumber_with_the_rest_of_the_film_held_per_cm": 432, "each_step's_start,_saddle_and_end_over_the_path's_start,_at_the_search's_settings,_eV": [[0.0, 0.27, 0.05], [0.49, 0.63, 0.28]], "bare_film": {"M's_neighbours_Å": "Se 2.44, Ge 2.49, Ge 2.54, Ge 2.55", "X's_neighbours_Å": "Se 2.42, Se 2.43, Se 2.50, Ge 2.55", "angles_at_X_from_M_degrees": [110, 110, 127], "distances_Å": {"M–X": 2.55}, "Bader_charges": {"M": 0.31, "X": 0.69}, "gap_at_Γ_eV": {"r²SCAN+rVV10": 0.9, "PBE0-D3(BJ)": 1.92}}, "before the top": {"distances_Å": {"M–X": 2.6, "M–Y": 3.5, "Y–H": 1.0, "X–H": 2.77}, "Bader_charges": {"M": 0.28, "X": 0.87, "Y": -1.22, "H": 0.6}, "Y's_neighbours_Å": "H 1.00, C 1.43", "other_bonds_changed": {"made": {"Ge(X)–O(Y)": 1}}, "gap_at_Γ_eV": {"r²SCAN+rVV10": 0.79, "PBE0-D3(BJ)": 1.8}}, "top": {"distances_Å": {"M–X": 3.99, "M–Y": 1.88, "Y–H": 1.37, "X–H": 1.63}, "Bader_charges": {"M": 0.69, "X": 0.79, "Y": -1.15, "H": 0.12}, "other_bonds_changed": {"made": {"Ge–Se": 2}}, "gap_at_Γ_eV": {"r²SCAN+rVV10": 0.96, "PBE0-D3(BJ)": 1.95}}, "products": {"distances_Å": {"M–X": 3.37, "M–Y": 1.89, "Y–H": 2.37, "X–H": 1.54}, "Bader_charges": {"M": 0.73, "X": 1.16, "Y": -1.17, "H": -0.28}, "Y's_neighbours_Å": "C 1.43, Ge 1.89", "other_bonds_changed": {"made": {"Ge–Se": 2}}, "gap_at_Γ_eV": {"r²SCAN+rVV10": 0.99, "PBE0-D3(BJ)": 1.97}}, "atoms_about_M_at_the_top_Å": "Ge(M) 0.00 0.00 0.00; O(Y) 0.02 -1.22 1.42; Se 1.25 1.76 1.00; Ge 1.69 -1.33 -1.21; H(H) -0.82 -0.57 2.30; Ge -2.06 1.43 0.06; C -0.63 -2.49 1.33; H -0.50 -2.95 0.34; H -1.71 -2.36 1.50; H -0.22 -3.14 2.11; Ge(X) -1.68 -0.16 3.62; Se -0.20 1.36 4.78; Se -3.76 1.05 3.81; Se -2.41 -2.18 4.71", "rates": {"25 °C": {"log10_prefactor_per_s": 15.1, "log10_rate_once_there_per_s": 4.2, "log10_rate_at_1_bar_per_s": -15.8, "its_range_over_the_methods": [-22.7, -15.1], "free_energy_of_reaction_eV": 1.38}, "400 °C": {"log10_prefactor_per_s": 13.8, "log10_rate_once_there_per_s": 9.0, "log10_rate_at_1_bar_per_s": -5.1, "its_range_over_the_methods": [-8.1, -4.8], "free_energy_of_reaction_eV": 2.09}, "900 °C": {"log10_prefactor_per_s": 13.5, "log10_rate_once_there_per_s": 10.7, "log10_rate_at_1_bar_per_s": -1.2, "its_range_over_the_methods": [-2.9, -1.0], "free_energy_of_reaction_eV": 2.98}}}, "doubts": ["Some of these results are doubtful; see the notes after them."], "notes_on_the_results": {"doubts": ["The path's stretches weren't all joined by saddles' own descents, so it may have a further hump."]}}, {"cell": 2, "atoms_M_and_X": [52, 28], "chosen_for": "being typical", "outcome": "The path has one saddle. M and X stay bonded in the products.", "over_the_free_gas_and_the_bare_film_eV": {"before the top": {"r²SCAN+rVV10": 0.14, "r²SCAN": 0.55, "rev-vdW-DF2": 0.25, "PBE0-D3(BJ)": 0.11}, "top": {"r²SCAN+rVV10": 2.12, "r²SCAN": 2.55, "rev-vdW-DF2": 2.18, "PBE0-D3(BJ)": 2.36}, "products": {"r²SCAN+rVV10": 0.76, "r²SCAN": 1.18, "rev-vdW-DF2": 0.99, "PBE0-D3(BJ)": 0.85}}, "barrier_eV": {"r²SCAN+rVV10": 1.98, "r²SCAN": 2.0, "rev-vdW-DF2": 1.93, "PBE0-D3(BJ)": 2.25}, "r²SCAN+rVV10": {"zero-point_energies_to_add_eV": {"before the top": 0.06, "top": -0.11, "products": -0.04}, "top's_imaginary_wavenumber_with_the_rest_of_the_film_held_per_cm": 1236, "bare_film": {"M's_neighbours_Å": "Se 2.39, Se 2.42, Se 2.48, Ge 2.60", "X's_neighbours_Å": "Se 2.48, Ge 2.60, Se 2.64", "angles_at_X_from_M_degrees": [94, 103], "distances_Å": {"M–X": 2.6}, "Bader_charges": {"M": 0.64, "X": 0.52}, "gap_at_Γ_eV": {"r²SCAN+rVV10": 0.9, "PBE0-D3(BJ)": 1.92}}, "before the top": {"distances_Å": {"M–X": 2.62, "M–Y": 3.62, "Y–H": 0.97, "X–H": 4.18}, "Bader_charges": {"M": 0.66, "X": 0.53, "Y": -1.19, "H": 0.58}, "Y's_neighbours_Å": "H 0.97, C 1.42", "gap_at_Γ_eV": {"r²SCAN+rVV10": 0.93, "PBE0-D3(BJ)": 1.94}}, "top": {"distances_Å": {"M–X": 2.5, "M–Y": 2.03, "Y–H": 1.5, "X–H": 1.7}, "Bader_charges": {"M": 0.93, "X": 0.56, "Y": -1.16, "H": 0.14}, "gap_at_Γ_eV": {"r²SCAN+rVV10": 0.93, "PBE0-D3(BJ)": 1.95}}, "products": {"distances_Å": {"M–X": 2.5, "M–Y": 1.88, "Y–H": 3.31, "X–H": 1.54}, "Bader_charges": {"M": 1.14, "X": 0.8, "Y": -1.2, "H": -0.28}, "Y's_neighbours_Å": "C 1.41, Ge 1.88", "gap_at_Γ_eV": {"r²SCAN+rVV10": 0.94, "PBE0-D3(BJ)": 1.96}}, "atoms_about_M_at_the_top_Å": "Ge(M) 0.00 0.00 0.00; O(Y) -1.80 -0.23 -0.93; Se 0.74 -0.82 -2.17; Se -0.58 -1.63 1.71; Ge(X) -1.37 2.07 0.32; H(H) -2.39 0.74 0.05; Se 2.34 0.32 1.05; H -1.51 -2.26 -1.26; C -2.22 -1.45 -1.49; H -2.29 -1.37 -2.59; H -3.20 -1.72 -1.10; Se -0.04 3.46 1.72; Se -1.78 3.30 -1.84; Ge -2.56 1.23 -3.24; Se -4.56 0.62 -1.64", "rates": {"25 °C": {"log10_prefactor_per_s": 14.8, "log10_rate_once_there_per_s": -18.8, "log10_rate_at_1_bar_per_s": -30.8, "its_range_over_the_methods": [-38.1, -30.8], "free_energy_of_reaction_eV": 1.28}, "400 °C": {"log10_prefactor_per_s": 13.2, "log10_rate_once_there_per_s": -1.7, "log10_rate_at_1_bar_per_s": -11.8, "its_range_over_the_methods": [-15.0, -11.8], "free_energy_of_reaction_eV": 2.0}, "900 °C": {"log10_prefactor_per_s": 12.7, "log10_rate_once_there_per_s": 4.2, "log10_rate_at_1_bar_per_s": -5.0, "its_range_over_the_methods": [-6.9, -5.0], "free_energy_of_reaction_eV": 2.9}}}}, {"cell": 3, "atoms_M_and_X": [4, 33], "chosen_for": "low products", "no_result": "r²SCAN+rVV10 gave no result here. The search hadn't ended after 66 DFT calculations."}, {"cell": 3, "atoms_M_and_X": [20, 42], "chosen_for": "being typical", "outcome": "The path has one saddle. The barrier counts from another minimum of the molecule's, which lies 0.24 eV under the path's start.", "over_the_free_gas_and_the_bare_film_eV": {"before the top": {"r²SCAN+rVV10": -0.72, "r²SCAN": -0.34, "rev-vdW-DF2": -0.71, "PBE0-D3(BJ)": -0.69}, "top": {"r²SCAN+rVV10": 2.01, "r²SCAN": 2.39, "rev-vdW-DF2": 2.02, "PBE0-D3(BJ)": 2.08}, "products": {"r²SCAN+rVV10": 1.59, "r²SCAN": 1.97, "rev-vdW-DF2": 1.64, "PBE0-D3(BJ)": 1.61}}, "barrier_eV": {"r²SCAN+rVV10": 2.73, "r²SCAN": 2.73, "rev-vdW-DF2": 2.73, "PBE0-D3(BJ)": 2.77}, "r²SCAN+rVV10": {"zero-point_energies_to_add_eV": {"before the top": 0.04, "top": -0.11, "products": -0.04}, "top's_imaginary_wavenumber_with_the_rest_of_the_film_held_per_cm": 692, "bare_film": {"M's_neighbours_Å": "Se 2.34, Se 2.46, Ge 2.47, Ge 2.51", "X's_neighbours_Å": "Se 2.39, Se 2.41, Ge 2.47, Ge 2.52", "angles_at_X_from_M_degrees": [91, 102, 151], "distances_Å": {"M–X": 2.47}, "Bader_charges": {"M": 0.53, "X": 0.52}, "gap_at_Γ_eV": {"r²SCAN+rVV10": 0.94, "PBE0-D3(BJ)": 1.97}}, "before the top": {"distances_Å": {"M–X": 2.47, "M–Y": 6.0, "Y–H": 0.99, "X–H": 6.63}, "Bader_charges": {"M": 0.53, "X": 0.52, "Y": -1.22, "H": 0.61}, "Y's_neighbours_Å": "H 0.99, C 1.44", "gap_at_Γ_eV": {"r²SCAN+rVV10": 0.9, "PBE0-D3(BJ)": 1.92}}, "top": {"distances_Å": {"M–X": 3.42, "M–Y": 1.9, "Y–H": 1.35, "X–H": 1.64}, "Bader_charges": {"M": 0.93, "X": 0.59, "Y": -1.14, "H": 0.14}, "gap_at_Γ_eV": {"r²SCAN+rVV10": 0.88, "PBE0-D3(BJ)": 1.91}}, "products": {"distances_Å": {"M–X": 3.43, "M–Y": 1.82, "Y–H": 2.36, "X–H": 1.53}, "Bader_charges": {"M": 1.0, "X": 0.85, "Y": -1.17, "H": -0.23}, "Y's_neighbours_Å": "C 1.43, Ge 1.82", "other_bonds_changed": {"made": {"Ge–Se": 1}}, "gap_at_Γ_eV": {"r²SCAN+rVV10": 0.88, "PBE0-D3(BJ)": 1.92}}, "atoms_about_M_at_the_top_Å": "Ge(M) 0.00 0.00 0.00; O(Y) 1.76 -0.61 -0.39; Se -0.99 -1.87 -0.94; H(H) 2.24 -0.43 0.86; Ge -0.38 2.51 -0.33; Se -1.03 -0.03 2.36; C 2.10 -1.77 -1.17; H 1.67 -2.69 -0.76; H 1.77 -1.63 -2.20; Ge(X) 2.69 0.65 2.01; Se 2.67 2.48 0.46; Se 1.58 -2.63 2.12; H 3.19 -1.86 -1.13; Se 1.83 1.15 4.14; Ge 5.01 0.19 2.54", "rates": {"25 °C": {"log10_prefactor_per_s": 14.8, "log10_rate_once_there_per_s": -31.4, "log10_rate_at_1_bar_per_s": -31.4, "its_range_over_the_methods": [-35.0, -31.3], "free_energy_of_reaction_eV": 2.07}, "400 °C": {"log10_prefactor_per_s": 13.4, "log10_rate_once_there_per_s": -7.0, "log10_rate_at_1_bar_per_s": -10.5, "its_range_over_the_methods": [-13.3, -10.5], "free_energy_of_reaction_eV": 2.73}, "900 °C": {"log10_prefactor_per_s": 13.1, "log10_rate_once_there_per_s": 1.3, "log10_rate_at_1_bar_per_s": -4.0, "its_range_over_the_methods": [-5.7, -4.0], "free_energy_of_reaction_eV": 3.54}}}}, {"cell": 3, "atoms_M_and_X": [34, 6], "chosen_for": "a low top and low products", "outcome": "The path has one saddle. The barrier counts from another minimum of the molecule's, which lies 0.72 eV under the path's start.", "over_the_free_gas_and_the_bare_film_eV": {"before the top": {"r²SCAN+rVV10": -0.04, "r²SCAN": 0.37, "rev-vdW-DF2": 0.0, "PBE0-D3(BJ)": -0.07}, "top": {"r²SCAN+rVV10": 1.22, "r²SCAN": 1.63, "rev-vdW-DF2": 1.22, "PBE0-D3(BJ)": 1.3}, "products": {"r²SCAN+rVV10": 0.59, "r²SCAN": 0.99, "rev-vdW-DF2": 0.68, "PBE0-D3(BJ)": 0.63}}, "barrier_eV": {"r²SCAN+rVV10": 1.26, "r²SCAN": 1.26, "rev-vdW-DF2": 1.22, "PBE0-D3(BJ)": 1.36}, "r²SCAN+rVV10": {"zero-point_energies_to_add_eV": {"before the top": 0.05, "top": -0.1, "products": -0.04}, "top's_imaginary_wavenumber_with_the_rest_of_the_film_held_per_cm": 814, "bare_film": {"M's_neighbours_Å": "Se 2.34, Se 2.34, Se 2.41, Ge 2.52", "X's_neighbours_Å": "Se 2.37, Se 2.41, Ge 2.52, Ge 2.55", "angles_at_X_from_M_degrees": [96, 102, 140], "distances_Å": {"M–X": 2.52}, "Bader_charges": {"M": 0.78, "X": 0.51}, "gap_at_Γ_eV": {"r²SCAN+rVV10": 0.94, "PBE0-D3(BJ)": 1.97}}, "before the top": {"distances_Å": {"M–X": 2.56, "M–Y": 4.22, "Y–H": 0.98, "X–H": 3.76}, "Bader_charges": {"M": 0.78, "X": 0.5, "Y": -1.2, "H": 0.59}, "Y's_neighbours_Å": "H 0.98, C 1.42", "gap_at_Γ_eV": {"r²SCAN+rVV10": 0.88, "PBE0-D3(BJ)": 1.93}}, "top": {"distances_Å": {"M–X": 3.99, "M–Y": 1.86, "Y–H": 1.3, "X–H": 1.68}, "Bader_charges": {"M": 1.26, "X": 0.53, "Y": -1.17, "H": 0.21}, "other_bonds_changed": {"made": {"Ge–Se": 1}}, "gap_at_Γ_eV": {"r²SCAN+rVV10": 0.86, "PBE0-D3(BJ)": 1.88}}, "products": {"distances_Å": {"M–X": 3.97, "M–Y": 1.8, "Y–H": 2.5, "X–H": 1.54}, "Bader_charges": {"M": 1.32, "X": 0.86, "Y": -1.19, "H": -0.27}, "Y's_neighbours_Å": "C 1.43, Ge 1.80", "gap_at_Γ_eV": {"r²SCAN+rVV10": 0.84, "PBE0-D3(BJ)": 1.86}}, "atoms_about_M_at_the_top_Å": "Ge(M) 0.00 0.00 0.00; O(Y) -1.83 -0.19 0.26; Se 0.26 2.19 0.65; Se 0.55 -0.89 -2.09; Se 0.86 -1.65 1.53; H(H) -2.07 -1.32 0.84; C -2.82 0.83 0.45; H -2.44 1.62 1.10; H -3.11 1.23 -0.53; H -3.69 0.35 0.90; Ge(X) -2.71 -2.86 0.61; Se -1.45 -4.17 -0.99; Se -4.14 -1.84 -1.09; Ge -4.23 -4.01 2.18", "rates": {"25 °C": {"log10_prefactor_per_s": 15.2, "log10_rate_once_there_per_s": -6.1, "log10_rate_at_1_bar_per_s": -15.3, "its_range_over_the_methods": [-22.2, -15.3], "free_energy_of_reaction_eV": 1.1}, "400 °C": {"log10_prefactor_per_s": 13.9, "log10_rate_once_there_per_s": 4.4, "log10_rate_at_1_bar_per_s": -4.6, "its_range_over_the_methods": [-7.6, -4.6], "free_energy_of_reaction_eV": 1.79}, "900 °C": {"log10_prefactor_per_s": 13.5, "log10_rate_once_there_per_s": 8.0, "log10_rate_at_1_bar_per_s": -0.7, "its_range_over_the_methods": [-2.4, -0.7], "free_energy_of_reaction_eV": 2.66}}}, "doubts": ["Some of these results are doubtful; see the notes after them."], "notes_on_the_results": {"doubts": ["The path's stretches weren't all joined by saddles' own descents, so it may have a further hump."]}}], "run_times": ["r²SCAN+rVV10 relaxation of the film alone, in VASP, 3 runs (104 atoms): 705 to 1,803 s each on 16 vCPUs (AMD EPYC, Intel Xeon).", "a search for the reaction's paths with the learned potential PET-MAD and D3(BJ), 3 runs (110 atoms): 3,884 to 4,021 s each on 8 vCPUs (Intel Xeon).", "r²SCAN+rVV10 search for the saddle and its two sides, in VASP, with the learned potential PET-MAD choosing the steps, 6 runs (110 atoms): 9,723 to 28,935 s each on 16 vCPUs (AMD EPYC, Intel Xeon).", "r²SCAN+rVV10 relaxation of the products, in VASP, with the learned potential PET-MAD choosing the steps, 6 runs (110 atoms): 936 to 2,939 s each on 16 vCPUs (AMD EPYC, Intel Xeon).", "single points in r²SCAN+rVV10, then rev-vdW-DF2, then r²SCAN, then PBE0-D3(BJ), in VASP, 19 runs (6 to 110 atoms): 226 to 15,083 s each on 16 vCPUs (AMD EPYC, Intel Xeon).", "r²SCAN+rVV10 vibrations of the reacting atoms, by finite differences, in VASP, 20 runs (104 to 110 atoms): 1,976 to 14,691 s each on 16 vCPUs (AMD EPYC, Intel Xeon).", "r²SCAN+rVV10 single points with no spin, opposed spins and as a triplet, in VASP, 10 runs (110 atoms): 1,553 to 3,961 s each on 16 vCPUs (AMD EPYC, Intel Xeon).", "r²SCAN+rVV10 relaxation of the film once the gas is taken out, in VASP, with the learned potential PET-MAD choosing the steps, 5 runs (104 atoms): 1,169 to 2,060 s each on 16 vCPUs (AMD EPYC, Intel Xeon).", "r²SCAN+rVV10 relaxation and vibrations of the free gas, in VASP (6 atoms): 964 s on 16 vCPUs (AMD EPYC)."]}